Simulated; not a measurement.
{"formula": "Na2Cl3F6", "space_group": "C2/c", "property": "electric field gradients and quadrupole couplings", "method": {"name": "r²SCAN", "program": "dft", "known_error": "In our tests on 74 crystals, none a known magnet or with a U, 83 quadrupole couplings lay typically 10% from the measured ones, but small ones can be far off, and in four salts with nearly degenerate d orbitals Fe's Mössbauer splittings were mostly 1.6 to 3 times too large."}, "notes": ["The gradients are for atoms at rest. Vzz is the tensor's principal value of largest size. A coupling is the size of eQVzz/h, for the isotope's tabulated quadrupole moment Q (Stone, IAEA, INDC(NDS)-0833, 2021). A site's number counts its element's sites in the structure's order.", "The gradients are those of the magnetic state, whose order, uneven filling of the orbitals or slight distortion can give a site a gradient or an asymmetry that the structure's symmetry forbids. Where it makes a site's atoms differ, the largest is given. An NQR line leaves out the hyperfine field of that order, which would split it.", "The remaining notes are on the crystal's structure and ground state.", "r²SCAN can choose the wrong magnetic order, or give one to a crystal that really has none."], "caution": "The crystal's structure or ground state is in some doubt; see the notes after the results.", "values": {"sites": {"Na": {"Vzz_1e21_V_per_m2": -0.66, "asymmetry": 0.42, "isotope": "23Na", "quadrupole_coupling_size_MHz": 1.67, "highest_NQR_line_MHz": 0.859}, "Cl1": {"Vzz_1e21_V_per_m2": 69.2, "asymmetry": 0.29, "Vzz_axis": "towards a neighbouring F", "isotope": "35Cl", "quadrupole_coupling_size_MHz": 137, "highest_NQR_line_MHz": 69.3}, "Cl2": {"Vzz_1e21_V_per_m2": 67.0, "asymmetry": 0.41, "Vzz_axis": "towards a neighbouring F", "isotope": "35Cl", "quadrupole_coupling_size_MHz": 132, "highest_NQR_line_MHz": 68.0}, "F1": {"Vzz_1e21_V_per_m2": 21.4, "asymmetry": 0.06}, "F2": {"Vzz_1e21_V_per_m2": 21.4, "asymmetry": 0.11}, "F3": {"Vzz_1e21_V_per_m2": 21.8, "asymmetry": 0.26}}}, "structure": {"cell": {"a": 9.301, "b": 6.865, "c": 12.589, "beta": 105.34}, "sites": [["Na", "8f", 0.0607, 0.2482, -0.0015], ["Cl", "4e", 0, 0.0446, 0.25], ["Cl", "8f", 0.1606, 0.4261, 0.7514], ["F", "8f", 0.039, 0.0408, 0.4007], ["F", "8f", 0.1022, 0.4738, 0.6035], ["F", "8f", 0.2146, 0.3738, 0.8985]], "relaxed_in": "r²SCAN", "starting_structure": "a calculated one from the Alexandria database"}, "ground_state": {"method": "r²SCAN", "program": "dft", "energy_above_hull_meV_per_atom": 40, "magnetic_order": "ferromagnetic", "kind_of_order_is_decided_in_this_method": false}, "notes_on_the_results": {"notes": ["By Löwdin's projections, Cl1's p orbital along the axis of Vzz holds 0.78 electrons, and the two across it 1.89 each on average; Cl2's p orbital along the axis of Vzz holds 0.79 electrons, and the two across it 1.85 each on average. These counts move charge from anions to cations, so they compare only between sites with like neighbours, and to about 0.03 electron. In our tests such counts followed large changes of a gradient, but not always those of about 10%.", "The remaining notes are on the crystal's structure and ground state.", "The magnetic order is undecided, since the lowest states are too close to rank with confidence.", "In r²SCAN, a gap as narrow as this crystal's is often half the real one, or less."]}, "run_times": {"this_property": ["r²SCAN single point with electric field gradients (22 atoms, 120 k-points, spin-polarised): 50 s on 16 vCPUs (Intel Xeon).", "r²SCAN single point (22 atoms, 120 k-points, spin-polarised): 37 s on 16 vCPUs (Intel Xeon).", "Together these used 23 vCPU-minutes."]}}